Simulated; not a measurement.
{"series": "Wet etching by HF, with 3 further water molecules: SiF₃ bound to another Si through O", "what_changes": "the group that leaves", "about": "These values are gathered from the members' own records, and the series may have further members that aren't given here. A pair of members is compared in the methods that have both. The methods disagree on it if two put it in opposite orders, each by more than any stated margin, and it's otherwise too close to tell if one is within that margin. Signs are counted likewise. A percentage is null where the mean size is within the margin. Agreement between methods doesn't show that they're right.", "quantities": [{"quantity": "the free-energy barrier at 25 °C, in kJ/mol, as the largest rise from the separate reactants, their complex or an intermediate", "methods_and_checks": ["Each cluster is a free molecule, whose name gives the bond that breaks after a dash, or as atoms 1 and 2 of its SMILES, and one step's rate isn't a film's etch rate. The functionals' values are def2-TZVPD single points by PySCF 2.15.1, in SMD water unless another continuum is named, on B3LYP-D4's structures, which a learned potential proposed, and with B3LYP-D4's vibrations. Any CCSD(T) is Psi4 1.11's DLPNO, with MP2's correction to the basis limit and ωB97M-V's solvation. The separate reactants are the cluster alone, and the etchant with its waters, each at 1 mol/L but for water, which is pure. Every method's barrier is along the path whose top is the lowest found by ωB97M-V, though it may start from a minimum beside that path, and every method's highest free energy is on that same path, which needn't be the lowest by the other methods. These calculations missed their check against measurements. ωB97M-V's barriers are 13 kJ/mol (17%) off on average for molecules in water, and order 49 of 53 clearly different pairs rightly, but its differences are about as far off as the measured ones are large. Against films' etch rates it's 27 kJ/mol (30%) off for Si, Ge and their compounds, and 44 (54%) too low for metals' oxides. It orders only 24 of 35 clear pairs of films rightly, and wrongly makes nitride faster than silica in dilute HF, and Ge slower than Si in H₂O₂."], "members": [{"member": "SiF₃–OSiH₃", "note": "Associative.", "ωB97M-V": 33.7, "PBE0-D3(BJ)": 37.6, "r²SCAN-D4": 28.6, "LC-ωPBE-D3(BJ)": 37.8, "CCSD(T)": 44.5, "ωB97M-V in C-PCM": 44.2}, {"member": "SiF₃–OSi(CH₃)₃", "note": "Associative.", "ωB97M-V": 43.3, "PBE0-D3(BJ)": 49.2, "r²SCAN-D4": 40.3, "LC-ωPBE-D3(BJ)": 45.6, "ωB97M-V in C-PCM": 62.0}, {"member": "SiF₃–OSi(NH₂)₃", "note": "Associative.", "ωB97M-V": 35.2, "PBE0-D3(BJ)": 42.3, "r²SCAN-D4": 33.2, "LC-ωPBE-D3(BJ)": 38.1, "ωB97M-V in C-PCM": 35.8}, {"member": "SiF₃–OSi(OH)₃", "note": "Associative.", "ωB97M-V": 27.2, "PBE0-D3(BJ)": 35.4, "r²SCAN-D4": 28.3, "LC-ωPBE-D3(BJ)": 31.3, "CCSD(T)": 35.8, "ωB97M-V in C-PCM": 34.0}, {"member": "SiF₃–OSi(OSiH₃)₃", "note": "Associative.", "ωB97M-V": 31.9, "PBE0-D3(BJ)": 34.8, "r²SCAN-D4": 32.1, "LC-ωPBE-D3(BJ)": 34.4, "ωB97M-V in C-PCM": 39.7}, {"member": "SiF₃–OSi(OH)₂F", "note": "Associative.", "ωB97M-V": 21.4, "PBE0-D3(BJ)": 25.5, "r²SCAN-D4": 22.4, "LC-ωPBE-D3(BJ)": 24.0, "ωB97M-V in C-PCM": 31.2}, {"member": "SiF₃–OSi(OH)F₂", "note": "Associative.", "ωB97M-V": 20.8, "PBE0-D3(BJ)": 24.3, "r²SCAN-D4": 19.2, "LC-ωPBE-D3(BJ)": 25.4, "ωB97M-V in C-PCM": 29.8}, {"member": "SiF₃–OSiF₃", "note": "Associative.", "ωB97M-V": 22.7, "PBE0-D3(BJ)": 30.9, "r²SCAN-D4": 21.7, "LC-ωPBE-D3(BJ)": 28.9, "ωB97M-V in C-PCM": 29.0}], "agreement": {"margin": 4.0, "all methods": {"on_each_member's_sign": {"agree": 8, "disagree": 0}, "on_each_pair's_order": {"agree": 16, "disagree": 1, "too_close_to_tell": 11}}, "PBE0-D3(BJ) against ωB97M-V": {"on_each_member's_sign": {"agree": 8, "disagree": 0}, "on_each_pair's_order": {"agree": 19, "disagree": 0, "too_close_to_tell": 9}, "mean_difference": 5.47, "mean_absolute_difference_as_percent_of_the_mean_size": 18.5, "mean_absolute_difference_in_changes_between_members_as_percent_of_their_mean_size": 27.3}, "r²SCAN-D4 against ωB97M-V": {"on_each_member's_sign": {"agree": 8, "disagree": 0}, "on_each_pair's_order": {"agree": 20, "disagree": 0, "too_close_to_tell": 8}, "mean_difference": -1.3, "mean_absolute_difference_as_percent_of_the_mean_size": 6.4, "mean_absolute_difference_in_changes_between_members_as_percent_of_their_mean_size": 26.7}, "LC-ωPBE-D3(BJ) against ωB97M-V": {"on_each_member's_sign": {"agree": 8, "disagree": 0}, "on_each_pair's_order": {"agree": 20, "disagree": 0, "too_close_to_tell": 8}, "mean_difference": 3.66, "mean_absolute_difference_as_percent_of_the_mean_size": 12.4, "mean_absolute_difference_in_changes_between_members_as_percent_of_their_mean_size": 16.5}, "ωB97M-V in C-PCM against ωB97M-V": {"on_each_member's_sign": {"agree": 8, "disagree": 0}, "on_each_pair's_order": {"agree": 20, "disagree": 0, "too_close_to_tell": 8}, "mean_difference": 8.69, "mean_absolute_difference_as_percent_of_the_mean_size": 29.4, "mean_absolute_difference_in_changes_between_members_as_percent_of_their_mean_size": 59.8}, "CCSD(T) against ωB97M-V": {"on_each_member's_sign": {"agree": 2, "disagree": 0}, "on_each_pair's_order": {"agree": 1, "disagree": 0}, "mean_difference": 9.7, "mean_absolute_difference_as_percent_of_the_mean_size": 31.9, "mean_absolute_difference_in_changes_between_members_as_percent_of_their_mean_size": 33.8}}}, {"quantity": "the path's highest free energy above the separate reactants at 25 °C, in kJ/mol", "methods_and_checks": ["Each cluster is a free molecule, whose name gives the bond that breaks after a dash, or as atoms 1 and 2 of its SMILES, and one step's rate isn't a film's etch rate. The functionals' values are def2-TZVPD single points by PySCF 2.15.1, in SMD water unless another continuum is named, on B3LYP-D4's structures, which a learned potential proposed, and with B3LYP-D4's vibrations. Any CCSD(T) is Psi4 1.11's DLPNO, with MP2's correction to the basis limit and ωB97M-V's solvation. The separate reactants are the cluster alone, and the etchant with its waters, each at 1 mol/L but for water, which is pure. Every method's barrier is along the path whose top is the lowest found by ωB97M-V, though it may start from a minimum beside that path, and every method's highest free energy is on that same path, which needn't be the lowest by the other methods. These calculations missed their check against measurements. ωB97M-V's barriers are 13 kJ/mol (17%) off on average for molecules in water, and order 49 of 53 clearly different pairs rightly, but its differences are about as far off as the measured ones are large. Against films' etch rates it's 27 kJ/mol (30%) off for Si, Ge and their compounds, and 44 (54%) too low for metals' oxides. It orders only 24 of 35 clear pairs of films rightly, and wrongly makes nitride faster than silica in dilute HF, and Ge slower than Si in H₂O₂."], "members": [{"member": "SiF₃–OSiH₃", "ωB97M-V": 33.7, "PBE0-D3(BJ)": 37.6, "r²SCAN-D4": 26.2, "LC-ωPBE-D3(BJ)": 37.8, "CCSD(T)": 44.5, "ωB97M-V in C-PCM": 44.2}, {"member": "SiF₃–OSi(CH₃)₃", "ωB97M-V": 43.3, "PBE0-D3(BJ)": 49.2, "r²SCAN-D4": 40.3, "LC-ωPBE-D3(BJ)": 45.6, "ωB97M-V in C-PCM": 62.0}, {"member": "SiF₃–OSi(NH₂)₃", "ωB97M-V": 10.2, "PBE0-D3(BJ)": 13.0, "r²SCAN-D4": 3.7, "LC-ωPBE-D3(BJ)": 7.4, "ωB97M-V in C-PCM": 19.0}, {"member": "SiF₃–OSi(OH)₃", "ωB97M-V": 24.3, "PBE0-D3(BJ)": 28.1, "r²SCAN-D4": 19.2, "LC-ωPBE-D3(BJ)": 27.0, "CCSD(T)": 35.8, "ωB97M-V in C-PCM": 34.0}, {"member": "SiF₃–OSi(OSiH₃)₃", "ωB97M-V": 30.4, "PBE0-D3(BJ)": 34.0, "r²SCAN-D4": 26.0, "LC-ωPBE-D3(BJ)": 33.3, "ωB97M-V in C-PCM": 39.7}, {"member": "SiF₃–OSi(OH)₂F", "ωB97M-V": 21.4, "PBE0-D3(BJ)": 21.4, "r²SCAN-D4": 15.4, "LC-ωPBE-D3(BJ)": 24.0, "ωB97M-V in C-PCM": 31.2}, {"member": "SiF₃–OSi(OH)F₂", "ωB97M-V": 20.8, "PBE0-D3(BJ)": 23.6, "r²SCAN-D4": 14.3, "LC-ωPBE-D3(BJ)": 25.4, "ωB97M-V in C-PCM": 29.8}, {"member": "SiF₃–OSiF₃", "ωB97M-V": 22.7, "PBE0-D3(BJ)": 30.9, "r²SCAN-D4": 18.7, "LC-ωPBE-D3(BJ)": 28.9, "ωB97M-V in C-PCM": 29.0}], "agreement": {"margin": 4.0, "all methods": {"on_each_member's_sign": {"agree": 7, "disagree": 0, "too_close_to_tell": 1}, "on_each_pair's_order": {"agree": 20, "disagree": 0, "too_close_to_tell": 8}}, "PBE0-D3(BJ) against ωB97M-V": {"on_each_member's_sign": {"agree": 8, "disagree": 0}, "on_each_pair's_order": {"agree": 20, "disagree": 0, "too_close_to_tell": 8}, "mean_difference": 3.88, "mean_absolute_difference_as_percent_of_the_mean_size": 15.0, "mean_absolute_difference_in_changes_between_members_as_percent_of_their_mean_size": 23.5}, "r²SCAN-D4 against ωB97M-V": {"on_each_member's_sign": {"agree": 7, "disagree": 0, "too_close_to_tell": 1}, "on_each_pair's_order": {"agree": 21, "disagree": 0, "too_close_to_tell": 7}, "mean_difference": -5.38, "mean_absolute_difference_as_percent_of_the_mean_size": 20.8, "mean_absolute_difference_in_changes_between_members_as_percent_of_their_mean_size": 15.8}, "LC-ωPBE-D3(BJ) against ωB97M-V": {"on_each_member's_sign": {"agree": 8, "disagree": 0}, "on_each_pair's_order": {"agree": 21, "disagree": 0, "too_close_to_tell": 7}, "mean_difference": 2.82, "mean_absolute_difference_as_percent_of_the_mean_size": 13.6, "mean_absolute_difference_in_changes_between_members_as_percent_of_their_mean_size": 24.4}, "ωB97M-V in C-PCM against ωB97M-V": {"on_each_member's_sign": {"agree": 8, "disagree": 0}, "on_each_pair's_order": {"agree": 21, "disagree": 0, "too_close_to_tell": 7}, "mean_difference": 10.3, "mean_absolute_difference_as_percent_of_the_mean_size": 39.7, "mean_absolute_difference_in_changes_between_members_as_percent_of_their_mean_size": 30.2}, "CCSD(T) against ωB97M-V": {"on_each_member's_sign": {"agree": 2, "disagree": 0}, "on_each_pair's_order": {"agree": 1, "disagree": 0}, "mean_difference": 11.1, "mean_absolute_difference_as_percent_of_the_mean_size": 38.4, "mean_absolute_difference_in_changes_between_members_as_percent_of_their_mean_size": 7.4}}}, {"quantity": "the free energy of the whole reaction with the neutral reagent, between separate molecules with no explicit water at 25 °C, in kJ/mol", "methods_and_checks": ["Each cluster is a free molecule, whose name gives the bond that breaks after a dash, or as atoms 1 and 2 of its SMILES, and one step's rate isn't a film's etch rate. The functionals' values are def2-TZVPD single points by PySCF 2.15.1, in SMD water unless another continuum is named, on B3LYP-D4's structures, which a learned potential proposed, and with B3LYP-D4's vibrations. Any CCSD(T) is Psi4 1.11's DLPNO, with MP2's correction to the basis limit and ωB97M-V's solvation. The separate reactants are the cluster alone, and the etchant with its waters, each at 1 mol/L but for water, which is pure.", "Against eight measured equilibria, ωB97M-V's net reactions are 28 kJ/mol (109%) too favourable for the four in which HF replaces a borate's OH, and 6 (47%) off on average for the rest.", "Against the NBS tables (Wagman et al., J. Phys. Chem. Ref. Data 11, Suppl. 2, 1982), ωB97M-V in SMD hydrates a lone HF 14 kJ/mol (43%) too weakly, and a water 4 kJ/mol (16%) too strongly, which by itself makes the side with HF too high."], "members": [{"member": "SiF₃–OSiH₃", "ωB97M-V": -10.3, "PBE0-D3(BJ)": -9.0, "r²SCAN-D4": -14.7, "LC-ωPBE-D3(BJ)": -5.9, "CCSD(T)": -10.4, "ωB97M-V in C-PCM": -7.1}, {"member": "SiF₃–OSi(CH₃)₃", "ωB97M-V": 0.4, "PBE0-D3(BJ)": 2.4, "r²SCAN-D4": -3.7, "LC-ωPBE-D3(BJ)": 5.7, "CCSD(T)": -1.7, "ωB97M-V in C-PCM": 2.8}, {"member": "SiF₃–OSi(NH₂)₃", "ωB97M-V": -1.8, "PBE0-D3(BJ)": -0.1, "r²SCAN-D4": -5.2, "LC-ωPBE-D3(BJ)": 2.9, "CCSD(T)": -3.9, "ωB97M-V in C-PCM": 0.9}, {"member": "SiF₃–OSi(OH)₃", "ωB97M-V": -12.5, "PBE0-D3(BJ)": -11.0, "r²SCAN-D4": -15.7, "LC-ωPBE-D3(BJ)": -8.5, "CCSD(T)": -12.9, "ωB97M-V in C-PCM": -8.7}, {"member": "SiF₃–OSi(OSiH₃)₃", "ωB97M-V": -16.5, "PBE0-D3(BJ)": -14.3, "r²SCAN-D4": -19.6, "LC-ωPBE-D3(BJ)": -10.8, "CCSD(T)": -17.5, "ωB97M-V in C-PCM": -13.8}, {"member": "SiF₃–OSi(OH)₂F", "ωB97M-V": -16.0, "PBE0-D3(BJ)": -14.4, "r²SCAN-D4": -19.0, "LC-ωPBE-D3(BJ)": -12.2, "CCSD(T)": -15.8, "ωB97M-V in C-PCM": -12.6}, {"member": "SiF₃–OSi(OH)F₂", "ωB97M-V": -22.8, "PBE0-D3(BJ)": -21.1, "r²SCAN-D4": -25.5, "LC-ωPBE-D3(BJ)": -19.1, "CCSD(T)": -21.7, "ωB97M-V in C-PCM": -19.7}, {"member": "SiF₃–OSiF₃", "ωB97M-V": -27.0, "PBE0-D3(BJ)": -25.4, "r²SCAN-D4": -29.6, "LC-ωPBE-D3(BJ)": -23.5, "CCSD(T)": -25.7, "ωB97M-V in C-PCM": -23.8}], "agreement": {"margin": 4.0, "all methods": {"on_each_member's_sign": {"agree": 6, "disagree": 0, "too_close_to_tell": 2}, "on_each_pair's_order": {"agree": 22, "disagree": 0, "too_close_to_tell": 6}}, "PBE0-D3(BJ) against ωB97M-V": {"on_each_member's_sign": {"agree": 6, "disagree": 0, "too_close_to_tell": 2}, "on_each_pair's_order": {"agree": 23, "disagree": 0, "too_close_to_tell": 5}, "mean_difference": 1.7, "mean_absolute_difference_as_percent_of_the_mean_size": 12.7, "mean_absolute_difference_in_changes_between_members_as_percent_of_their_mean_size": 2.9}, "r²SCAN-D4 against ωB97M-V": {"on_each_member's_sign": {"agree": 6, "disagree": 0, "too_close_to_tell": 2}, "on_each_pair's_order": {"agree": 23, "disagree": 0, "too_close_to_tell": 5}, "mean_difference": -3.31, "mean_absolute_difference_as_percent_of_the_mean_size": 24.7, "mean_absolute_difference_in_changes_between_members_as_percent_of_their_mean_size": 6.6}, "LC-ωPBE-D3(BJ) against ωB97M-V": {"on_each_member's_sign": {"agree": 6, "disagree": 0, "too_close_to_tell": 2}, "on_each_pair's_order": {"agree": 23, "disagree": 0, "too_close_to_tell": 5}, "mean_difference": 4.39, "mean_absolute_difference_as_percent_of_the_mean_size": 32.7, "mean_absolute_difference_in_changes_between_members_as_percent_of_their_mean_size": 8.3}, "CCSD(T) against ωB97M-V": {"on_each_member's_sign": {"agree": 6, "disagree": 0, "too_close_to_tell": 2}, "on_each_pair's_order": {"agree": 22, "disagree": 0, "too_close_to_tell": 6}, "mean_difference": -0.387, "mean_absolute_difference_as_percent_of_the_mean_size": 7.7, "mean_absolute_difference_in_changes_between_members_as_percent_of_their_mean_size": 13.7}, "ωB97M-V in C-PCM against ωB97M-V": {"on_each_member's_sign": {"agree": 6, "disagree": 0, "too_close_to_tell": 2}, "on_each_pair's_order": {"agree": 23, "disagree": 0, "too_close_to_tell": 5}, "mean_difference": 3.06, "mean_absolute_difference_as_percent_of_the_mean_size": 22.8, "mean_absolute_difference_in_changes_between_members_as_percent_of_their_mean_size": 4.7}}}]}